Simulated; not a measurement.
{"material": "Cd(0001) on Mo₂B(101) (CuAl₂ structure)", "family": "metal films on borides", "design": {"metal": "Cd(0001)", "substrate": "Mo2B(101)"}, "interface": "Cd(0001) on Mo₂B(101) (CuAl₂ structure)", "metal_structure": "hcp", "model": "A clean film on a clean face, at 0 K. It is strained to a common cell with at least six of its atoms to a layer, and never to a smaller one or a multiple of that, even where the two lattices match, so it usually meets the face at many different sites. The work of adhesion is the work to part them, or twice the metal's surface energy if that is less. The contact angle follows from it by the Young–Dupré equation.", "method": "r²SCAN+rVV10 with PAW at 450 eV, in the DFT code. The learned potential PET-MAD searched for the face's reconstruction and the film's placing, and DFT relaxed the lowest that it found, with the ceramic's lower half held and the film's outer layers rigid. There is no dipole correction. Each material's crystal and surface energy, and an insulator's band edges, were calculated once beforehand, and aren't among this design's timed runs.", "check_against_measurements": {"summary": "The work of adhesion was compared with published wetting, mostly read at second hand (Samsonov 1973, Passerone 2006 and 2007, and others). Nearly all is of liquid drops, whose works were divided by 0.78, the median ratio of the liquids' measured tensions to the calculated surface energies. On 18 pairs, changes were 1.21 J/m² off, against 1.36 for predicting none. All 18 were calculated to wet fully, though 13 were measured at over 90°, perhaps on oxidised faces. Each value is then twice the metal's surface energy, whatever the substrate. With one disputed pair, Cu on TiB₂, the method is no better than predicting no change. The height is unchecked. Those pairs are all on TiB₂, ZrB₂ and HfB₂, so the other borides are unchecked, as are films of Sb, Bi and compounds.", "properties": {"work of adhesion": {"bar": "missed, with an error in a change of 1.21 J/m² where at most 0.45 was allowed, and 55% of signs right where 80% were needed", "least_change_taken_as_resolved": "1.3 J/m²"}}}, "caution": "Some of these results are doubtful; see the notes after them.", "work_of_adhesion_J_per_m2": 0.92, "work_to_part_J_per_m2": 2.45, "work_to_part_before_sides_relax_J_per_m2": 3.02, "work_to_part_by_PET_MAD_J_per_m2": 1.94, "given_back_as_sides_relax_J_per_m2": {"film": 0.46, "ceramic": 0.1}, "contact_angle_degrees": 0, "metal_surface_energy_J_per_m2": 0.46, "ceramic_surface_energy_mean_of_both_faces_J_per_m2": 3.54, "first_layer_above_highest_ceramic_atom_angstrom": 2.07, "first_layer_to_nearest_ceramic_atom": {"Cd–Mo": {"least_angstrom": 2.81, "mean_angstrom": 2.9, "film_atoms": 8, "film_atoms_near_the_least": 8, "near_means_within_angstrom": 0.35}, "Cd–B": {"least_angstrom": 2.48, "mean_angstrom": 3.12, "film_atoms": 8, "film_atoms_near_the_least": 3, "near_means_within_angstrom": 0.35}}, "in_the_top_angstrom_of_a_cell_of_the_bare_face": "2 Mo and 1 B", "area_angstrom2": 60.4, "film_principal_strains": [0.0623, -0.0686], "angle_as_laid_between_film_shortest_in_plane_bond_and_face_shortest_repeat_degrees": 10.4, "k_mesh": [5, 3, 1], "crystals": ["Mo₂B is indexed in I4/mcm, with a = 5.530 Å, c = 4.740 Å, as DFT relaxed it. It started from the Crystallography Open Database's entry 1511240, which PET-MAD relaxed first."], "structure_relaxed_by_PET_MAD": {"cell_angstrom": [[3.344, 4.404, 0.0], [-7.029, 8.809, 0.0], [0.0, 0.0, 31.265]], "elements": ["Mo", "Mo", "Mo", "B", "B", "B", "Mo", "Mo", "Mo", "Mo", "Mo", "Mo", "B", "B", "B", "Mo", "Mo", "Mo", "Mo", "Mo", "Mo", "B", "B", "B", "Mo", "Mo", "Mo", "Mo", "Mo", "Mo", "B", "B", "B", "Mo", "Mo", "Mo", "Mo", "Mo", "Mo", "B", "B", "B", "Mo", "Mo", "Mo", "Mo", "Mo", "Mo", "B", "B", "B", "Mo", "Mo", "Mo", "Cd", "Cd", "Cd", "Cd", "Cd", "Cd", "Cd", "Cd", "Cd", "Cd", "Cd", "Cd", "Cd", "Cd", "Cd", "Cd", "Cd", "Cd", "Cd", "Cd", "Cd", "Cd", "Cd", "Cd", "Cd", "Cd", "Cd", "Cd", "Cd", "Cd", "Cd", "Cd"], "positions_angstrom": [[0.323, 4.518, 5.5], [-0.905, 8.922, 5.5], [-5.477, 8.922, 5.5], [1.335, 2.44, 5.777], [0.107, 6.844, 5.777], [-4.465, 6.844, 5.777], [-3.307, 10.623, 5.97], [-0.85, 1.814, 5.97], [-2.078, 6.218, 5.97], [2.578, 3.872, 7.101], [-1.995, 3.872, 7.101], [-3.223, 8.277, 7.101], [0.343, 3.2, 7.365], [-0.885, 7.604, 7.365], [-5.458, 7.604, 7.365], [-5.604, 9.994, 7.744], [0.197, 5.589, 7.744], [-4.375, 5.589, 7.744], [-3.326, 10.659, 8.937], [-0.869, 1.85, 8.937], [-2.097, 6.254, 8.937], [-0.955, 4.197, 9.232], [-2.183, 8.601, 9.232], [-6.756, 8.601, 9.232], [1.331, 3.638, 9.521], [0.103, 8.042, 9.521], [-4.47, 8.042, 9.521], [-5.662, 10.108, 10.765], [0.14, 5.702, 10.786], [-4.426, 5.697, 10.764], [-3.329, 9.489, 10.932], [2.471, 5.095, 10.955], [-2.102, 5.084, 10.962], [-3.485, 11.862, 11.341], [-1.022, 3.048, 11.36], [-2.244, 7.451, 11.355], [1.238, 3.799, 12.516], [0.006, 8.189, 12.55], [-4.575, 8.192, 12.495], [-4.729, 10.587, 12.964], [1.075, 6.171, 13.015], [-3.51, 6.136, 12.985], [0.064, 1.092, 13.145], [-1.181, 5.474, 13.156], [-2.422, 9.9, 13.093], [-3.517, 11.989, 14.393], [-1.02, 3.17, 14.419], [-2.351, 7.588, 14.348], [1.328, 2.511, 14.403], [0.086, 6.92, 14.432], [-4.533, 6.902, 14.374], [-4.628, 9.277, 14.852], [1.131, 4.825, 14.908], [-3.654, 4.83, 14.958], [2.035, 10.146, 16.245], [-0.068, 9.443, 17.982], [-2.62, 8.793, 16.984], [-1.626, 11.583, 16.848], [-4.52, 11.185, 17.09], [-3.589, 14.078, 16.596], [-5.898, 15.809, 17.046], [-3.366, 17.247, 17.714], [-0.455, 6.82, 19.545], [1.328, 9.01, 20.436], [-1.833, 9.65, 20.381], [-0.086, 11.837, 19.685], [-3.103, 12.342, 19.548], [-1.428, 14.533, 20.134], [-4.326, 15.089, 19.638], [-6.04, 12.972, 20.482], [2.711, 9.715, 22.979], [1.039, 7.513, 22.979], [-1.972, 8.063, 22.979], [-0.3, 10.265, 22.979], [-3.312, 10.816, 22.979], [-1.64, 13.018, 22.979], [-4.651, 13.569, 22.979], [-2.979, 15.771, 22.979], [0.928, 5.861, 25.765], [2.6, 8.063, 25.765], [-0.411, 8.614, 25.765], [1.261, 10.816, 25.765], [-1.751, 11.366, 25.765], [-0.078, 13.569, 25.765], [-3.09, 14.119, 25.765], [-4.762, 11.917, 25.765]]}, "structure_relaxed_by_DFT": {"cell_angstrom": [[3.344, 4.404, 0.0], [-7.029, 8.809, 0.0], [0.0, 0.0, 31.265]], "elements": ["Mo", "Mo", "Mo", "B", "B", "B", "Mo", "Mo", "Mo", "Mo", "Mo", "Mo", "B", "B", "B", "Mo", "Mo", "Mo", "Mo", "Mo", "Mo", "B", "B", "B", "Mo", "Mo", "Mo", "Mo", "Mo", "Mo", "B", "B", "B", "Mo", "Mo", "Mo", "Mo", "Mo", "Mo", "B", "B", "B", "Mo", "Mo", "Mo", "Mo", "Mo", "Mo", "B", "B", "B", "Mo", "Mo", "Mo", "Cd", "Cd", "Cd", "Cd", "Cd", "Cd", "Cd", "Cd", "Cd", "Cd", "Cd", "Cd", "Cd", "Cd", "Cd", "Cd", "Cd", "Cd", "Cd", "Cd", "Cd", "Cd", "Cd", "Cd", "Cd", "Cd", "Cd", "Cd", "Cd", "Cd", "Cd", "Cd"], "positions_angstrom": [[0.323, 4.518, 5.5], [-0.905, 8.922, 5.5], [-5.477, 8.922, 5.5], [1.335, 2.44, 5.777], [0.107, 6.844, 5.777], [-4.465, 6.844, 5.777], [-3.307, 10.623, 5.97], [-0.85, 1.814, 5.97], [-2.078, 6.218, 5.97], [2.578, 3.872, 7.101], [-1.995, 3.872, 7.101], [-3.223, 8.277, 7.101], [0.343, 3.2, 7.365], [-0.885, 7.604, 7.365], [-5.458, 7.604, 7.365], [-5.604, 9.994, 7.744], [0.197, 5.589, 7.744], [-4.375, 5.589, 7.744], [-3.326, 10.659, 8.937], [-0.869, 1.85, 8.937], [-2.097, 6.254, 8.937], [-0.955, 4.197, 9.232], [-2.183, 8.601, 9.232], [-6.756, 8.601, 9.232], [1.331, 3.638, 9.521], [0.103, 8.042, 9.521], [-4.47, 8.042, 9.521], [-5.651, 10.097, 10.783], [0.151, 5.691, 10.797], [-4.418, 5.679, 10.771], [-3.311, 9.475, 10.924], [2.49, 5.084, 10.952], [-2.083, 5.073, 10.948], [-3.484, 11.843, 11.335], [-1.023, 3.03, 11.354], [-2.254, 7.43, 11.342], [1.267, 3.741, 12.51], [0.029, 8.136, 12.526], [-4.558, 8.134, 12.482], [-4.706, 10.544, 12.969], [1.084, 6.126, 13.01], [-3.501, 6.093, 12.962], [0.081, 1.067, 13.163], [-1.173, 5.438, 13.152], [-2.408, 9.866, 13.096], [-3.475, 11.962, 14.364], [-0.988, 3.155, 14.378], [-2.305, 7.558, 14.291], [1.351, 2.499, 14.441], [0.1, 6.911, 14.438], [-4.492, 6.871, 14.37], [-4.648, 9.24, 14.839], [1.128, 4.805, 14.876], [-3.624, 4.813, 14.922], [2.042, 10.13, 16.211], [-0.041, 9.408, 17.915], [-2.573, 8.729, 16.921], [-1.588, 11.536, 16.792], [-4.431, 11.102, 17.075], [-3.593, 14.062, 16.543], [-5.92, 15.786, 16.93], [-3.354, 17.112, 17.528], [-0.386, 6.771, 19.472], [1.371, 8.97, 20.307], [-1.809, 9.628, 20.254], [-0.057, 11.818, 19.641], [-3.087, 12.318, 19.585], [-1.421, 14.52, 20.124], [-4.282, 15.075, 19.553], [-6.014, 12.959, 20.313], [2.699, 9.727, 22.792], [1.026, 7.524, 22.792], [-1.985, 8.075, 22.792], [-0.313, 10.277, 22.792], [-3.324, 10.828, 22.792], [-1.652, 13.03, 22.792], [-4.663, 13.581, 22.792], [-2.991, 15.783, 22.792], [0.916, 5.873, 25.577], [2.588, 8.075, 25.577], [-0.424, 8.626, 25.577], [1.248, 10.828, 25.577], [-1.763, 11.378, 25.577], [-0.091, 13.581, 25.577], [-3.102, 14.131, 25.577], [-4.774, 11.929, 25.577]]}, "work_of_adhesion_is_capped": "The calculated work to part is larger than the metal's own work of cohesion, so the work of adhesion is the latter. The work to part is the interface's, and a margin of under about 0.1 J/m² doesn't settle which would break first.", "notes_on_the_results": {"warnings": ["The first layer's atoms have moved sideways against one another by 0.8 Å in rms, so that layer has turned or rearranged under the rest of the film, and the results are for that structure. In PET-MAD this placing takes 1.94 J/m² to part, against a median of 1.91 for all 16."]}, "run_times": ["search of a film's placings with PET-MAD (86 atoms): 74 s on 16 vCPUs (AMD EPYC).", "r²SCAN+rVV10 relaxation of a slab, 5 runs (32 to 86 atoms): 53 to 1,155 s each on 16 vCPUs (Intel Xeon)."]}